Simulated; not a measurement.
{"formula": "Rb2TiBr6", "space_group": "Fm-3m", "property": "refractive index and optical absorption", "method": {"name": "r²SCAN+rVV10 by independent particles, moved to HSE06's gap, without excitons, local fields, phonons or spin–orbit coupling", "program": "dft", "known_error": "In our tests on 54 crystals with direct gaps over 1.2 eV, it missed the refractive index measured below the gap by 3% on average, while Abbe numbers were about a quarter too high, and absorption near the edge was often only half the measured."}, "notes": ["The onsets share the error of HSE06's gap. We have no test on such crystals, and in our tests on other compounds of early transition metals HSE06 was usually wider than the measured gap, mostly an edge of absorption, by 0.4 to 1.0 eV.", "The remaining notes are on the crystal's structure and ground state.", "The gap of a halide in r²SCAN+rVV10 is typically 25 to 35% too narrow, by our tests."], "caution": "Some of these results are doubtful; see the notes after them.", "structure": {"cell": {"a": 10.394}, "sites": [["Rb", "8c", 0.25, 0.25, 0.25], ["Ti", "4a", 0, 0, 0], ["Br", "24e", 0.2416, 0, 0]], "relaxed_in": "r²SCAN+rVV10", "starting_structure": "a calculated one from the Materials Cloud three-dimensional crystals database, as copied in the data set Massive Atomic Diversity"}, "values": {"refractive_index_at_long_wavelengths": 2.04, "electronic_permittivity": 4.17, "refractive_index_at_589_nm": 2.22, "abbe_number": null, "onset_of_direct_absorption_at_1_per_μm_eV": 2.75, "onset_above_band_gap_eV": 0.14, "onset_of_direct_absorption_at_10_per_μm_eV": 2.98, "direct_absorption_at_589_nm_per_μm": 0, "efficiency_of_an_ideal_solar_cell_0.5_μm_thick_by_direct_absorption_percent": 7.9}, "ground_state": {"method": "r²SCAN+rVV10", "program": "dft", "energy_above_hull_meV_per_atom": 0, "magnetic_order": "none"}, "notes_on_the_results": {"notes": ["Every transition is moved up by 0.91 eV, which makes the least direct gap 2.63 eV, as in HSE06. The band gap in HSE06 is 2.60 eV, and without phonons nothing is absorbed between the two.", "The transition across r²SCAN+rVV10's least direct gap, at X, is forbidden or nearly so: its Kane energy 2|p|²/m is under 0.01 eV. The first transition at that point whose mean Kane energy is 1 eV or more lies 0.53 eV higher.", "Up to 10 eV, the mean ε₂, smoothed, has peaks of 7.2 at 3.2 eV, 4.7 at 4.9 eV, 3.3 at 6.6 eV and 4.7 at 9.3 eV.", "The index rises by 0.2350 from 656 to 486 nm, for an Abbe number of 5.2, which doesn't count, since the crystal absorbs at or near those wavelengths.", "Sunlight (AM1.5G) offers 5.0 mA/cm² above the band gap of 2.60 eV, of which a film 500 nm thick on a mirror, with no reflection at its front, absorbs 3.7. With only the radiative loss of a perfect absorber with that gap, a film's efficiency would be 7.9%.", "Spin–orbit coupling, which is left out, narrows the band gap by 0.08 eV, and may move the onsets by as much."]}, "run_times": {"this_property": ["HSE06 single point with band energies (9 atoms, 3×3×3 k-mesh, bands at 3 k-points): 12 s on 16 vCPUs (AMD EPYC).", "r²SCAN+rVV10 single point with independent-particle optics, 2 runs (9 atoms, 4×4×4 k-mesh): 11 s (1 k-point for the optics, 23 empty bands) and 34 s (55 empty bands) on 4 vCPUs (AMD EPYC).", "Together these used 6.2 vCPU-minutes."]}}